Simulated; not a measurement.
{"formula": "(C4H10N2)(C6H6O2)", "space_group": "P-1", "property": "dielectric response", "method": {"name": "r²SCAN perturbation theory for the field, and r²SCAN+rVV10 finite displacements for the vibrations, at 0 K", "program": "dft"}, "notes": ["Harmonic stretches of bonds to H lie several per cent above the real ones.", "Any group that turns in the real crystal, and would add to the static permittivity, is held here in one orientation.", "The indices and the reflectance, at normal incidence, hold well below the gap and above the vibrations, and the polarisability is by Clausius and Mossotti's relation. A single permittivity is a mean over directions, and the single index and the reflectance follow from the mean electronic permittivity. The principal indices are listed lowest first, and the birefringence is their spread.", "Tensors have x along a and y in the plane of a and b, and a Born tensor is that of the atom at its site's listed position, with a row for each direction of the field. An element's sites are numbered in the structure's order.", "The listed frequencies are harmonic, at Γ and transverse, with each degenerate set given once. Stability away from Γ wasn't calculated.", "The remaining notes are on the crystal's structure and ground state.", "In a crystal of molecules, the gap in r²SCAN+rVV10 was typically 35 to 45% narrower than by G₀W₀ in our tests."], "structure": {"cell": {"a": 5.445, "b": 6.756, "c": 7.116, "alpha": 100.19, "beta": 113.47, "gamma": 90.13}, "sites": [["C", "2i", -0.0051, 0.2114, 0.0713], ["C", "2i", 0.1407, 0.1325, 0.9332], ["C", "2i", 0.3501, 0.5237, 0.6204], ["C", "2i", 0.3847, 0.6831, 0.5295], ["C", "2i", 0.4648, 0.3436, 0.5915], ["H", "2i", 0.0977, 0.3529, 0.1758], ["H", "2i", 0.1615, 0.0503, 0.3055], ["H", "2i", 0.1333, 0.237, 0.8303], ["H", "2i", 0.2097, 0.7589, 0.0271], ["H", "2i", 0.1831, 0.8716, 0.6522], ["H", "2i", 0.2319, 0.5407, 0.7132], ["H", "2i", 0.352, 0.1193, 0.0316], ["H", "2i", 0.4331, 0.2179, 0.6573], ["O", "2i", 0.2832, 0.8635, 0.5557], ["N", "2i", 0.0245, 0.9332, 0.8026]], "relaxed_in": "r²SCAN+rVV10", "starting_structure": "a measured one from the Crystallography Open Database"}, "values": {"static_permittivity": 3.55, "electronic_permittivity": 2.76, "ionic_permittivity": 0.79, "refractive_index": 1.66, "principal_refractive_indices": [1.534, 1.677, 1.761], "birefringence": 0.227, "reflectance_below_the_gap": 0.062, "electronic_polarisability_Å3_per_formula_unit": 20.8, "static_permittivity_tensor": [[3.7, -0.5, -0.61], [-0.5, 3.57, 0.3], [-0.61, 0.3, 3.38]], "electronic_permittivity_tensor": [[2.77, -0.16, -0.28], [-0.16, 2.95, 0.03], [-0.28, 0.03, 2.55]], "born_charges_e": [{"site": "C1", "mean": 0.29, "tensor": [[0.23, 0.16, -0.11], [0.01, 0.31, -0.23], [0.02, -0.23, 0.32]]}, {"site": "C2", "mean": 0.38, "tensor": [[0.2, -0.04, 0.03], [0.11, 0.53, 0.24], [0.14, 0.18, 0.41]]}, {"site": "C3", "mean": -0.13, "tensor": [[-0.04, 0.38, -0.25], [-0.23, -0.21, 0.09], [-0.09, -0.28, -0.14]]}, {"site": "C4", "mean": 0.67, "tensor": [[0.44, -1.05, -0.07], [-1.04, 1.56, 0.37], [-0.11, 0.46, 0]]}, {"site": "C5", "mean": -0.17, "tensor": [[-0.13, -0.18, -0.05], [0.39, -0.14, -0.3], [-0.19, 0.03, -0.23]]}, {"site": "H1", "mean": -0.01, "tensor": [[0.08, -0.01, 0.08], [-0.02, -0.12, -0.09], [0.06, -0.06, 0.01]]}, {"site": "H2", "mean": 0.31, "tensor": [[0.18, 0, 0.06], [0.01, 0.34, -0.05], [-0.07, -0.03, 0.42]]}, {"site": "H3", "mean": -0.02, "tensor": [[0.08, -0.07, 0.1], [-0.07, -0.13, 0.08], [0.06, 0.06, -0.01]]}, {"site": "H4", "mean": -0.02, "tensor": [[-0.11, 0, -0.09], [0.08, 0.05, 0.05], [-0.11, 0, 0.01]]}, {"site": "H5", "mean": 0.93, "tensor": [[1.58, -0.14, -0.89], [-0.5, 0.24, 0.39], [-0.95, 0.13, 0.98]]}, {"site": "H6", "mean": 0.08, "tensor": [[0.01, 0.01, 0.14], [0.01, 0.11, 0.02], [0.11, 0.02, 0.1]]}, {"site": "H7", "mean": -0.03, "tensor": [[-0.09, 0.07, -0.13], [0, 0.01, -0.01], [-0.1, 0.05, -0.01]]}, {"site": "H8", "mean": 0.13, "tensor": [[0.14, -0.01, 0.05], [-0.01, 0.09, 0.08], [0.06, 0.08, 0.15]]}, {"site": "O", "mean": -1.52, "tensor": [[-1.65, 0.85, 0.59], [1.13, -1.91, -0.47], [0.68, -0.29, -0.99]]}, {"site": "N", "mean": -0.9, "tensor": [[-0.92, 0.03, 0.54], [0.12, -0.75, -0.18], [0.47, -0.13, -1.01]]}], "infrared_active_frequencies_cm-1": [102, 142, 178, 181, 280, 327, 416, 433, 535, 616, 781, 838, 863, 899, 961, 971, 997, 1023, 1055, 1110, 1115, 1131, 1256, 1274, 1308, 1336, 1359, 1390, 1422, 1450, 1461, 1469, 1504, 1575, 2509, 2999, 3012, 3069, 3073, 3164, 3176, 3443], "permittivity_that_each_adds": [0.07, 0.12, 0.12, 0.07, 0.0, 0.01, 0.02, 0.0, 0.01, 0.0, 0.01, 0.02, 0.05, 0.0, 0.0, 0.0, 0.0, 0.0, 0.0, 0.0, 0.0, 0.02, 0.03, 0.02, 0.0, 0.0, 0.0, 0.0, 0.01, 0.0, 0.0, 0.0, 0.04, 0.0, 0.11, 0.0, 0.0, 0.0, 0.0, 0.0, 0.0, 0.0], "other_optical_frequencies_cm-1": [79, 106, 137, 143, 164, 192, 391, 420, 466, 483, 502, 508, 662, 730, 822, 832, 834, 865, 893, 944, 1022, 1116, 1142, 1170, 1177, 1210, 1294, 1308, 1333, 1345, 1394, 1449, 1465, 1478, 1491, 1621, 1657, 2537, 3004, 3011, 3070, 3074, 3167, 3178, 3445], "highest_polar_longitudinal_frequency_cm-1": 3445}, "ground_state": {"method": "r²SCAN+rVV10", "program": "dft", "energy_above_hull_meV_per_atom": 145, "magnetic_order": "none"}, "notes_on_the_results": {"notes": ["Of the 0.79 that the ions add to the mean permittivity, 0.12 comes from the vibration at 142 cm⁻¹ (kinetic energy 59% C, 19% O and 13% N), 0.12 from that at 178 cm⁻¹ (66% C, 13% O and 11% N) and 0.11 from that at 2509 cm⁻¹ (92% H). The polar vibrations' mean frequency, weighted by what each adds and taken over inverse squares, is 199 cm⁻¹.", "The lowest optical vibration's kinetic energy is 52% O, 34% C and 12% H, and the highest one's 93% H.", "The structure's symmetry forbids piezoelectricity."], "on_the_method": {"known_error": "In our tests against measurements, in r²SCAN, electronic permittivities of main-group and closed-shell compounds were typically 4% too high (65 crystals), and static ones under 20 were 4% off (85, mostly measured at room temperature), but no tested crystal was molecular or hydrogen-bonded."}}, "run_times": {"this_property": ["r²SCAN+rVV10 finite-difference Γ-point phonons with their ground state (30 atoms, 48 k-points): 2.0 min on 16 vCPUs (AMD EPYC).", "r²SCAN DFPT permittivity and Born charges with their ground state (30 atoms, 48 k-points, further k-points of its own for the field's response): 13 s on 16 vCPUs (Intel Xeon).", "Together these used 36 vCPU-minutes."]}}